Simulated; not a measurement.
{"formula": "MgHg2CdS4", "space_group": "I-42m", "property": "electric field gradients and quadrupole couplings", "method": {"name": "r²SCAN+rVV10", "program": "dft", "known_error": "These runs use's own PAW data, which differ from the ground state's."}, "notes": ["The gradients are for atoms at rest. Vzz is the tensor's principal value of largest size. A coupling is the size of eQVzz/h, for the isotope's tabulated quadrupole moment Q (Stone, IAEA, INDC(NDS)-0833, 2021).", "Spin–orbit coupling is left out, which can move the gradients at and beside Hg. In our tests it moved some heavy elements' by next to nothing, and Bi's in Bi₂Se₃ by over half.", "We haven't compared a gradient at Hg with measurement, so the known error doesn't cover it.", "The remaining notes are on the crystal's structure and ground state.", "Without spin–orbit coupling, a narrow gap in r²SCAN+rVV10 of a compound of Sb, Te, Hg or Tl can be too wide as well as too narrow."], "values": {"sites": {"Mg": {"Vzz_1e21_V_per_m2": 0.138, "asymmetry": 0.0, "isotope": "25Mg", "quadrupole_coupling_size_MHz": 0.664, "highest_NQR_line_MHz": 0.199}, "Hg": {"Vzz_1e21_V_per_m2": -1.81, "asymmetry": 0.0, "Vzz_axis": "along c", "isotope": "201Hg", "quadrupole_coupling_size_MHz": 17.0, "highest_NQR_line_MHz": 8.49}, "Cd": {"Vzz_1e21_V_per_m2": 2.33, "asymmetry": 0.0}, "S": {"Vzz_1e21_V_per_m2": -4.92, "asymmetry": 0.63, "isotope": "33S", "quadrupole_coupling_size_MHz": 8.26, "highest_NQR_line_MHz": 4.39}}}, "structure": {"cell": {"a": 5.838, "c": 11.557}, "sites": [["Mg", "2a", 0, 0, 0], ["Hg", "4d", 0, 0.5, 0.25], ["Cd", "2b", 0, 0, 0.5], ["S", "8i", 0.2431, 0.2431, 0.12]], "relaxed_in": "r²SCAN+rVV10", "starting_structure": "a calculated one from the Alexandria database"}, "ground_state": {"method": "r²SCAN+rVV10", "program": "dft", "energy_above_hull_meV_per_atom": 42, "magnetic_order": "none"}, "run_times": {"this_property": ["r²SCAN+rVV10 single point with electric field gradients (8 atoms, 200 k-points): 23 s on 4 vCPUs (Intel Xeon)."]}}